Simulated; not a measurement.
{"formula": "Fr5IBr4", "space_group": "Immm", "property": "refractive index and optical absorption", "method": {"name": "r²SCAN+rVV10 by independent particles, moved to HSE06's gap, without excitons, local fields, phonons or spin–orbit coupling", "program": "dft", "known_error": "In our tests on 54 crystals with direct gaps over 1.2 eV, it missed the refractive index measured below the gap by 3% on average, while Abbe numbers were about a quarter too high, and absorption near the edge was often only half the measured."}, "notes": ["If p, d or f levels of I form a band edge, spin–orbit coupling mixes them, which can brighten a weak or forbidden transition, though not one that parity forbids, and can shrink the spread between polarisations.", "The onsets rest on HSE06's gap, which is too narrow in such halides, and leave out excitons, which lower a real edge and so take back part of that error. In our tests on five, that gap lay from 1.5 eV under the measured edge of absorption to 0.3 above it.", "The remaining notes are on the crystal's structure and ground state.", "Nearly all the compounds of Fr from which the hull is built are copies of like elements' compounds, so a missing competing phase is likelier than usual.", "The gap of a halide in r²SCAN+rVV10 is typically 25 to 35% too narrow, by our tests.", "With spin–orbit coupling a gap in r²SCAN+rVV10 is usually too narrow, so it needn't be nearer the real one than the gap without."], "caution": "Some of these results are doubtful; see the notes after them.", "values": {"refractive_index_at_long_wavelengths": 1.67, "electronic_permittivity": 2.79, "refractive_index_at_589_nm": 1.7, "birefringence_at_long_wavelengths": 0.001, "birefringence_at_589_nm": 0.001, "abbe_number": 33, "onset_of_direct_absorption_at_1_per_μm_eV": 4.81, "onset_above_band_gap_eV": 0.34, "onset_of_direct_absorption_at_10_per_μm_eV": 5.63, "direct_absorption_at_589_nm_per_μm": 0, "efficiency_of_an_ideal_solar_cell_0.5_μm_thick_by_direct_absorption_percent": 0.0}, "structure": {"cell": {"a": 5.274, "b": 7.478, "c": 26.343}, "sites": [["Fr", "2a", 0, 0, 0], ["Fr", "4i", 0, 0, 0.1977], ["Fr", "4i", 0, 0, 0.3921], ["I", "2d", 0.5, 0, 0.5], ["Br", "4j", 0.5, 0, 0.0999], ["Br", "4j", 0.5, 0, 0.2953]], "relaxed_in": "r²SCAN+rVV10", "starting_structure": "a guess, made by putting other elements into another crystal's structure, with its cell estimated from like compounds, by learned potentials and a fit to DFT's volumes"}, "ground_state": {"method": "r²SCAN+rVV10", "program": "dft", "energy_above_hull_meV_per_atom": 60, "magnetic_order": "none"}, "notes_on_the_results": {"notes": ["Every transition is moved up by 0.58 eV, which makes the least direct gap 4.50 eV, as in HSE06. The band gap in HSE06 is 4.47 eV, and without phonons nothing is absorbed between the two.", "The transition across r²SCAN+rVV10's least direct gap, at Γ, is weak: its Kane energy 2|p|²/m is 0.47 eV, as a mean over polarisations (0.00 along a, 1.4 along b and 0.00 along c). The first transition at that point whose mean Kane energy is 1 eV or more lies 0.32 eV higher.", "Direct absorption that is under 1 per μm, but can still matter in a thick piece, begins at the least direct gap of 4.50 eV.", "Some polarisation reaches 1 per μm at 4.71 eV, and at 4.83 eV all of them do, a spread of 0.11 eV. By axis, it is first reached at 4.72 eV along a, 4.71 eV along b and 4.83 eV along c.", "Up to 11 eV, the mean ε₂, smoothed by 0.1 eV, has peaks of 2.9 at 7.4 eV and 3.5 at 9.3 eV.", "Spin–orbit coupling, which is left out, narrows the least direct gap by 0.23 eV, and may move the onsets by as much."]}, "run_times": {"this_property": ["HSE06 single point with band energies (10 atoms, 15 k-points, bands at 5 k-points): 32 s on 32 vCPUs (Intel Xeon).", "r²SCAN+rVV10 single point with independent-particle optics, 2 runs (10 atoms, 36 k-points): 66 s (1 k-point for the optics, 37 empty bands) and 9.3 min (84 empty bands, k·p interpolation between the k-points) on 4 vCPUs (Intel Xeon).", "Together these used 59 vCPU-minutes."]}}